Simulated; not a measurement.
{"fragment": "cyclo[CH2CH2CH2CH2CH]", "formula": "C5H9", "face": "δ-Ni₂Si(100)", "about": "Part of a network of reactions for the thermal atomic layer deposition of Ni2Si on itself. The slab was cut from the crystal at rev-vdW-DF2's lattice (a = 5.016, b = 3.715, c = 7.040 Å), and is 6.9 Å thick, with its lowest 44% of atoms held and Ni outermost. In rev-vdW-DF2 it had the lowest surface energy, by only 1 to 3%, of 57 endings of 9 low-index faces that aren't polar, each in its smallest cell, at chemical potentials midway between those of the film's equilibria with its two neighbouring solids. In rev-vdW-DF2's tests of this slab with Cl, CO and an adatom, a finer k-mesh than the energies' moved an energy of adsorption by up to 0.007 eV (0.5%), a wider cell (where the site was the same) by 0.009 eV (0.7%), and more held layers by 0.07 eV (5.0%), where the percentages are of those energies' mean size. The film is taken to be this form of the crystal, though it may grow in another, or be amorphous.", "method": "Plane-wave PAW DFT. rev-vdW-DF2 made the structures and vibrations, from starts that learned potentials proposed, and r²SCAN+rVV10, optB88-vdW and RPBE are single points on those structures. optB88-vdW is close kin to rev-vdW-DF2, so their agreement shows little, and RPBE has no dispersion, so it binds large fragments too weakly. A star marks what is adsorbed. Each fragment is alone in its cell on a clean face, where a film that grows is crowded and rough. Energies are electronic, with no zero-point energy unless they say so. The slab is Ni48Si24, with its lowest 32 atoms held, in a cell of 1.05 nm² by 25 Å, with a dipole correction. Its k-mesh is 2×2 shifted for structures and 3×3 for energies, which are extrapolated from a Gaussian smearing of 0.2 eV. Each energy had a search for lower electronic states. rev-vdW-DF2's also tested for a magnet, and the other methods have spin only where it found one. Free molecules and solids were relaxed in rev-vdW-DF2 too, in cells and meshes of their own, and each method has one cutoff for them and the slab. Atoms count as bonded within 1.22 times the sum of their covalent radii plus 0.1 Å, and hollows of different stacking aren't told apart. Wavenumbers are with the slab held still, so by the reduced mass the stretch of a bond to one of its atoms is too low, by up to about half where that atom is much the lighter.", "search": "The learned potential PET-MAD relaxed 112 starts, which were made by docking it at random sites. It then tried 96 changes to the lowest. Another learned potential relaxed 144 more starts. DFT relaxed 5 of the proposed structures.", "known_errors": ["Against 9 binding energies of H, O and small molecules on Ru, Rh and Ir, derived from measurements, the mean absolute error was 0.33 eV (29% of the mean size) in rev-vdW-DF2, 0.49 (43%) in r²SCAN+rVV10, 0.33 (29%) in optB88-vdW and 0.29 (25%) in RPBE. In rev-vdW-DF2, all of them were too strong. RPBE's error is mostly that of NH₃ and two alkanes, which it binds too weakly or not at all. In rev-vdW-DF2, 7 differences between them of over 0.2 eV (0.61 on average) were 25% off, and 100% had the right sign. So rev-vdW-DF2 missed our pass mark (0.2 eV and 25%, with differences under 50% off and 85% right in sign). Trends between faces are barely tested. No measured case had a halogen, a precursor or a large ligand, or was on Mo or a compound.", "A random 75 early fragments were searched again, about three times as hard and from another seed. In rev-vdW-DF2 that found a state over 0.1 eV lower (3% of a mean formation energy) in 6 of them, by at most 0.8 eV. The larger ones among them had had about 50 to 65 starts on PET-MAD, where later ones have 112."], "first_starts_that_became_something_else_on_PET-MAD": {"cyclo[CH2CH2CH2CHCH]* + H*": 3}, "formation_energy_eV": {"reaction": "5 CH4(g) → cyclo[CH2CH2CH2CH2CH]* + 5.5 H2(g)", "rev-vdW-DF2": 3.28, "r²SCAN+rVV10": 3.59, "optB88-vdW": 3.36, "RPBE": 4.97, "range": "1.69 eV, 44% of their mean size (0.31 eV without RPBE)", "signs": "agree"}, "in_rev-vdW-DF2": {"bonded": "C to 1 Ni (×2); H to 1 Ni", "bonds_to_the_slab_Å": {"C1–Ni(s)": [2.0], "C3–Ni(s)": [2.15], "H4–Ni(s)": [1.7]}, "own_bonds_Å": {"C1–C3": 1.51, "C3–H4": 1.2, "C3–C6": 1.54, "C6–C9": 1.53, "C1–C12": 1.53, "C9–C12": 1.53}, "bader_charge_e": -0.06, "bader_charges_e": {"C1": -0.17, "C3": -0.06, "C6": 0.05, "C9": 0.04, "C12": 0.04}, "work_function_eV": {"clean": 4.95, "with_it": 4.04}, "d_band_centre_of_the_bonded_atoms_when_clean_eV": -1.33, "largest_move_of_a_slab_atom_Å": 0.2, "wavenumbers_cm-1": "56 69 93 149 202 267 314 422 559 639 752 824 841 853 889 905 951 991 1018 1040 1109 1148 1153 1202 1215 1226 1263 1283 1305 1369 1417 1434 1529 1932 2661 2897 2941 2965 2980 2995 3007 3032", "poses_and_their_eV_above_it_on_the_structures_mesh": [["C to 1 Ni (×2); H to 1 Ni", 0.0], ["C to 1 Ni and 1 Si; H to 1 Ni", 0.07], ["C to 2 Ni; C to 1 Ni; H to 1 Ni", 0.13]], "structure_Å": "C1 0.00 0.00 1.80; H2 0.26 -1.06 1.92; C3 1.02 1.00 2.28; H4 1.58 1.62 1.41; H5 1.90 0.55 2.77; C6 0.26 2.05 3.11; H7 0.36 1.79 4.18; H8 0.65 3.07 2.98; C9 -1.21 1.91 2.68; H10 -1.38 2.51 1.75; H11 -1.92 2.27 3.43; C12 -1.36 0.42 2.36; H13 -2.21 0.19 1.70; H14 -1.53 -0.14 3.30; Ni(s) 0.77 0.81 0.15"}, "run_times": ["a search for a fragment's poses with the learned potential PET-MAD (86 atoms): 568 s on 16 vCPUs (AMD EPYC).", "relaxations with a learned potential, and not DFT (86 atoms): 32 s on one shared H100.", "rev-vdW-DF2 relaxation of a slab, 6 runs (72 to 86 atoms): 23 to 232 s each on 16 vCPUs (AMD EPYC).", "rev-vdW-DF2 single point on a slab, with a search for lower electronic states, 4 runs (72 to 86 atoms): 17 to 228 s each on 16 vCPUs (AMD EPYC).", "r²SCAN+rVV10 single point on a slab, with a search for lower electronic states, 2 runs (72 to 86 atoms): 100 to 206 s each on 16 vCPUs (AMD EPYC).", "optB88-vdW single point on a slab, with a search for lower electronic states, 2 runs (72 to 86 atoms): 37 to 45 s each on 16 vCPUs (AMD EPYC).", "RPBE single point on a slab, with a search for lower electronic states, 2 runs (72 to 86 atoms): 30 to 38 s each on 16 vCPUs (AMD EPYC).", "rev-vdW-DF2 force constants of an adsorbate by finite differences in the DFT code, 3 runs (86 atoms): 442 to 482 s each on 16 vCPUs (AMD EPYC)."]}